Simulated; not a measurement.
{"film": "amorphous In–Ga oxide (In:Ga = 1:1)", "defect": "one added H", "method": "Plane-wave PAW DFT in VASP 6.6.1, with the potentials In_d, Ga_d_GW, Zn, O and H, at 450 eV, in a periodic amorphous cell of about 72 metal atoms, made self-consistent at the one k-point (¼, ¼, ¼). Each run begins with a rough one in PBEsol, which in a charged cell gives a BRMIX warning, as it starts from neutral atoms. Every run is a single point at a structure that r²SCAN relaxed in our DFT code, in a cell that a learned potential had quenched. A defect's structure is a minimum from a search about one site. It needn't be the lowest there, nor its charge the stable one. The cell has one defect for about 100 O, and a uniform background cancels any charge. Its O are matched to the perfect film's by the least movement, which also names any vacant site, and a distance from the defect is from the nearest of that site and its H. r²SCAN and LAK are meta-GGAs, and HSE06 is a screened hybrid. A quadrupole coupling, as NMR sees it, is C_Q = eQV_zz/h, where V_zz is the largest principal value in size of the electric field gradient at the nucleus, with the atoms at rest and no spin. η is that tensor's asymmetry, from 0 to 1, and near 1 the sign of C_Q means little. Q is 2.85783 for ²H, −25.58 for ¹⁷O, 772 for ¹¹⁵In, 107 for ⁷¹Ga and 122 for ⁶⁷Zn, in mb (Pyykkö, Mol. Phys. 116, 1328, 2018), the last good to 8%. The cores are frozen, so their polarisation is left out. The atoms described are any H, any hydroxyl's O, the nearest metal to any H on metal and, where electrons are trapped, the nearby metal or pair of metals whose spheres gain most s electrons in r²SCAN. Beside an H, those must also match the metals that hold the electrons in our DFT code. If that leaves no O or no metal, the most changed one is added, which is that within 4 Å whose 1s level the defect moves most, up or down. In, Ga and Zn count as bonded to O within 2.65, 2.35 and 2.5 Å, and to H within 2.45, 2.2 and 2.25, and H to O within 1.3.", "film's_making": "The film is modelled by 8 cubic, periodic and stoichiometric cells of 180 atoms, with no surface and no hydrogen of their own. A learned potential cooled each from a melt, at 10 K/ps from 1,900 to 700 K, at no pressure. r²SCAN relaxed the cells to zero pressure, though a cube keeps a shear stress of about 1 GPa, and aged them: it put a vacancy (neutral, and +2) or a proton at each O, or a hydride beside each metal atom, relaxed, undid that and relaxed again, and kept any form that was over 0.04 eV lower with no O–O or metal–metal bond. A wider search can still find lower ones. A sputtered or ALD film isn't made so, and its structure may differ.", "known_errors": "Against PySCF's r²SCAN with all electrons in 11 small molecules, the gradients at In, Ga and Zn were on average 10 to 12% too small with the usual potentials, and 2 to 4% with semicore ones, which free the next s and p shells. With either they were about 4% too small at O, and 3% too large at H. In four cells of amorphous InGaZnO₄, semicore potentials raised In's by 10%, Ga's by 9% and Zn's by 4%. No value here is corrected for that. In five defects' cells with the usual potentials, a cutoff of 600 eV or four k-points moved an element's in r²SCAN by under 1% on average. No larger cell was tried, and no second code has repeated a film.", "lab_check": "Against seven measured couplings of Zn, Ga and O in crystalline oxides and hydroxides, r²SCAN's median miss was 20%, which misses our bar of 15%, LAK's 20% and HSE06's 18%. r²SCAN's were 20 to 26% too small at three Ga, 43% at the one Zn, and up to 17% too large at three O. With semicore potentials, which we tried afterwards, its median miss was 18%. We found none at In or H, or in a film.", "series": "Quadrupole couplings: added H atoms in amorphous In–Ga oxide (In:Ga = 1:1)", "cell": {"name": "cell 3, site 88", "atoms_with_no_defect": "In36 Ga36 O108", "side_Å": 13.2, "film's_density_g/cm³": 6.02}, "charge": "−1", "hydrogen_is": "H on metal", "atoms_within_4_Å_of_the_defect_or_described_below,_by_their_numbers_in_this_cell,_xyz_in_Å": "H 180: 0.00 0.00 0.00; Ga 56: 1.54 -0.49 -0.29; In 8: -1.75 0.01 -0.42; O 163: 1.74 0.00 1.53; O 150: -1.66 1.60 1.11; O 105: 1.69 0.26 -1.96; O 73: 0.91 -2.11 -1.22; O 88: -1.56 -2.13 0.48; O 72: -1.54 1.69 -1.64; O 75: -1.39 -1.00 -2.42; Ga 36: 1.84 1.75 2.08; In 2: -0.53 -2.25 2.35; O 164: -1.84 -0.64 2.86; O 119: 3.03 -1.70 0.05; In 14: -0.91 -3.10 -1.41; In 6: 0.83 -1.27 -3.19; O 128: 1.31 -2.97 1.58; Ga 50: -2.21 1.15 2.78; O 109: 1.30 3.30 1.19; Ga 45: -1.57 0.93 -3.29; O 138: -3.78 -0.69 -0.61", "about_this_form": ["This form came from a search for H on metal, which usually isn't the lowest at this charge: in r²SCAN a hydroxyl beside a metal–metal bond is often lower.", "The film doesn't go back once this defect is undone, so its changes include a lasting rearrangement."], "nuclei": [{"nucleus": "²H of atom 180", "is": "an H on metal", "neighbours_(and_how_many_O_each_metal_has)": "Ga at 1.64 Å (4 O), In at 1.80 Å (5 O); nearest O at 2.31 and 2.56 Å", "C_Q_MHz": {"r²SCAN": 0.105, "LAK": 0.109, "HSE06": 0.108}, "η": {"r²SCAN": 0.09, "LAK": 0.09, "HSE06": 0.08}}, {"nucleus": "¹⁷O of atom 163", "is": "the most changed O within 4 Å", "neighbours_(and_how_many_O_each_metal_has)": "Ga at 1.84 Å (4 O), Ga at 1.89 Å (4 O), In at 2.23 Å (5 O)", "from_the_defect_Å": 2.31, "in_the_perfect_film": "Ga at 1.87 Å (5 O), Ga at 1.87 Å (4 O), In at 2.29 Å (5 O)", "moved_from_there_Å": 0.71, "in_the_perfect_film_in_r²SCAN": {"C_Q_MHz": 5.42, "η": 0.1}, "C_Q_MHz": {"r²SCAN": 5.23, "LAK": 4.9, "HSE06": 5.44}, "η": {"r²SCAN": 0.3, "LAK": 0.31, "HSE06": 0.3}}, {"nucleus": "⁷¹Ga of atom 56", "is": "the nearest metal to an H on metal", "neighbours": "O at 1.84, 1.89, 1.95 and 1.97 Å; H at 1.64 Å; nearest metal Ga at 2.94 Å", "from_the_defect_Å": 1.64, "in_the_perfect_film": "O at 1.83, 1.87, 1.90, 2.06 and 2.08 Å; nearest metal Ga at 2.92 Å", "moved_from_there_Å": 0.56, "in_the_perfect_film_in_r²SCAN": {"C_Q_MHz": -23.6, "η": 0.75}, "C_Q_MHz": {"r²SCAN": 23.9, "LAK": 24.0, "HSE06": 24.5}, "η": {"r²SCAN": 0.36, "LAK": 0.36, "HSE06": 0.41}}], "other_atoms_within_4_Å": {"columns": "the atom (and its neighbours), its distance from the defect in Å, C_Q in MHz in the perfect film in r²SCAN, the same here in r²SCAN, LAK and HSE06, and η here in r²SCAN", "rows": ["In 8 (5 O and 1 H, was 5 O) 1.80 260 171 171 177 0.65", "O 150 (InGa2) 2.56 4.37 3.78 3.48 3.93 0.25", "O 105 (In2Ga) 2.60 4.71 5.94 5.52 6.23 0.31", "O 73 (In2Ga2) 2.60 2.56 2.01 1.88 2.14 0.62", "O 88 (In4) 2.68 2.03 -2.12 -1.97 -2.25 0.33", "O 72 (In2Ga) 2.81 4.67 4.54 4.10 4.84 0.21", "O 75 (In4Ga) 2.96 -1.85 1.90 1.80 -1.97 0.96", "Ga 36 (4 O) 3.28 9.9 -12.4 -12.4 -13.1 0.77", "In 2 (5 O) 3.30 404 349 345 366 0.23", "O 164 (In2Ga) 3.46 5.31 5.12 4.77 5.36 0.19", "O 119 (InGa3) 3.47 2.05 1.93 1.88 1.95 0.53", "In 14 (6 O) 3.53 -235 -317 -316 -333 0.17", "In 6 (6 O) 3.53 72 77 78 82 0.61", "O 128 (In3Ga) 3.61 3.19 3.40 3.21 3.55 0.36", "Ga 50 (4 O) 3.73 -12.2 -13.5 -13.3 -14.0 0.36", "O 109 (InGa2) 3.74 5.67 5.70 5.34 5.91 0.74", "Ga 45 (5 O) 3.76 -17.8 -20.2 -20.2 -21.0 0.36", "O 138 (In4) 3.89 -2.35 -2.92 -2.79 -3.03 0.09"]}, "run_times": ["r²SCAN ground state, with core levels and field gradients, in VASP, 2 runs (180 to 181 atoms): 501 to 868 s each on 16 vCPUs (AMD EPYC, Intel Xeon).", "LAK ground state, with core levels and field gradients, in VASP (181 atoms): 1,005 s on 16 vCPUs (AMD EPYC).", "HSE06 ground state, with core levels and field gradients, in VASP (181 atoms): 2,874 s on 16 vCPUs (Intel Xeon)."]}